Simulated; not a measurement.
{"formula": "Cr2(SO4)3", "space_group": "R-3", "property": "surface energy and band edges", "of": {"face": "(1 0 -1 4)", "termination": "O, with CrO2 at 0.21 Å beneath it as cut"}, "method": {"name": "r²SCAN+U (U = 1 eV on Cr) on a slab, with HSE06 for the band edges that are marked so", "program": "dft", "known_error": "Magnets with a gap are untested, and on ten faces of other crystals ionisation energies were on average 0.8 eV too low in r²SCAN and 0.4 eV off in HSE06, and up to 1.7 and 1.1 too low. No slab in those tests had a U."}, "notes": ["The slab was started in the crystal's magnetic order, and no other was tried at the face.", "The band edges are the crystal's own, and leave out the face's states in the gap.", "The moments are sizes, for each element's outermost atoms, however deep those lie. Each is within a sphere whose radius is about 0.4 of its atom's shortest bond, so a change in that bond at the face changes the value by that alone.", "The cut breaks 8.2 Cr–O (1.97 to 1.99 Å) bonds per nm², for the two new faces together.", "With a U, the d or f electrons at a face may have several states, and no other was sought.", "The slab is bare and stoichiometric. A learned potential (PET-OMat) chose its cut and starting positions, from which r²SCAN+U relaxed it, with its middle held. A reconstruction may have been missed.", "The remaining notes are on the crystal's structure and ground state.", "In our tests on oxides, the gap in r²SCAN with a U missed measured ones by 0.5 eV on average, and was about as often too wide as too narrow.", "r²SCAN+U can choose the wrong magnetic order, or give one to a crystal that really has none."], "values": {"surface_energy_J_per_m2": 0.82, "ionisation_energy_eV": 7.52, "electron_affinity_eV": 4.28, "ionisation_energy_hse06_eV": 8.52, "electron_affinity_hse06_eV": 3.72, "gap_at_face_eV": 2.05, "filled_surface_states_above_valence_top_eV": 0.22, "empty_surface_states_below_conduction_bottom_eV": 0.97, "tensile_surface_stress_averaged_over_directions_N_per_m": -0.1, "outer_atoms_move_out_from_slab_middle_A": {"O": 0.04}, "moment_within_spheres_of_topmost_atoms_μB": {"Cr": 2.31}, "their_moment_within_spheres_in_the_crystal_μB": {"Cr": 2.43}}, "structure": {"cell": {"a": 8.139, "c": 22.098}, "sites": [["Cr", "6c", 0, 0, 0.1439], ["Cr", "6c", 0, 0, 0.3484], ["S", "18f", 0.0023, 0.2907, 0.7493], ["O", "18f", 0.0086, 0.8022, 0.1926], ["O", "18f", 0.0373, 0.2071, 0.0889], ["O", "18f", 0.0865, 0.2268, 0.7018], ["O", "18f", 0.0869, 0.2293, 0.4]], "relaxed_in": "r²SCAN+U (U = 1 eV on Cr)", "starting_structure": "a measured one from the Crystallography Open Database", "slab": {"atoms": 170, "thickness_A": 21.7, "surface_cell": {"a": 8.14, "b": 11.94, "gamma": 90.0}}}, "ground_state": {"method": "r²SCAN+U", "program": "dft", "energy_above_hull_meV_per_atom": 0, "magnetic_order": "antiferromagnetic"}, "run_times": {"this_property": ["The learned potential PET-OMat, first guess at the structure, which DFT may not use (34 atoms): 11 s on 4 vCPUs (Intel Xeon).", "The learned potential PET-OMat, screening and relaxations of candidate slabs, 5 runs: from 8 s (at most 96 atoms) to 17 min (at most 200 atoms, 10 faces) on 16 vCPUs (AMD EPYC), summing to 27 min.", "r²SCAN+U relaxation in a fixed cell, 8 runs (4 k-points, spin-polarised, cell with vacuum): from 57 s (68 atoms, 7 steps) to 11 min (170 atoms, 6 steps) on 16 vCPUs (Intel Xeon), summing to 27 min.", "r²SCAN+U single point, 15 runs (spin-polarised): from 22 s (68 atoms, 4 k-points, cell with vacuum) to 7.5 min (170 atoms, 6 k-points, cell with vacuum) on 16 vCPUs (Intel Xeon), summing to 24 min.", "r²SCAN+U single point with band energies, 4 runs (spin-polarised, cell with vacuum): from 2.4 min (102 atoms, 9 k-points, bands at 8 k-points) to 17 min (170 atoms, 6 k-points, bands at 17 k-points) on 16 vCPUs (Intel Xeon), summing to 29 min.", "r²SCAN+U single point with band energies (34 atoms, 16 k-points, bands at 1 k-point, spin-polarised): 38 s on 4 vCPUs (Intel Xeon).", "HSE06 single point with band energies (34 atoms, 16 k-points, bands at 2 k-points, spin-polarised): 79 s on 16 vCPUs (AMD EPYC).", "HSE06 single point, 4 runs (4 k-points, spin-polarised, cell with vacuum): from 2.9 min (68 atoms) to 9.7 min (102 atoms) on 16 vCPUs (Intel Xeon), summing to 21 min.", "Together these used 34 vCPU-hours.", "These runs were for 4 cuts of its faces together."]}}